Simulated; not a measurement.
{"formula": "C10H8Br2CdI2N2", "space_group": "P2_1/c", "property": "effective masses", "method": {"name": "r²SCAN+rVV10 without spin–orbit coupling or phonons, as the bare bands' conductivity masses, averaged over each edge's carriers at 300 K", "program": "The DFT code and BoltzTraP2 26.3.1"}, "notes": ["A carrier's mass is the harmonic mean over directions.", "The distance to the next band is the least at one k-point, among the states within 0.1 eV of the edge.", "Spin–orbit coupling on its heavy atoms can change the masses markedly.", "Values are capped at 50 mₑ. A heavier mass is only rough, and the interpolation's noise can make it far too light.", "Coordinates of k are in the reciprocal axes of the conventional cell.", "The remaining notes are on the crystal's structure and ground state.", "The gap in r²SCAN+rVV10 is typically 20 to 30% too narrow, by our tests."], "caution": "Some of these results are doubtful; see the notes after them.", "structure": {"cell": {"a": 4.127, "b": 15.089, "c": 12.101, "beta": 88.1}, "sites": [["N", "4e", 0.0057, 0.1566, 0.9531], ["H", "4e", -0.0246, 0.0941, 0.3781], ["H", "4e", 0.2333, 0.709, 0.25], ["H", "4e", 0.2, 0.632, 0.6968], ["H", "4e", 0.2153, 0.1939, 0.0989], ["Cd", "2a", 0, 0, 0], ["C", "4e", -0.0147, 0.1639, 0.3986], ["C", "4e", 0.1295, 0.728, 0.1724], ["C", "4e", 0.1132, 0.6834, 0.6428], ["C", "4e", 0.118, 0.2177, 0.0222], ["C", "4e", 0.1137, 0.1927, 0.4968], ["I", "4e", 0.5044, 0.534, 0.3283], ["Br", "4e", 0.2832, 0.1108, 0.5985]], "relaxed_in": "r²SCAN+rVV10", "starting_structure": "a measured one from the Crystallography Open Database"}, "values": {"electron_mass_mₑ": 8.3, "electron_masses_by_direction_mₑ": {"at 17° from a": 5.1, "at 17° from the normal to the ab plane": 7.9, "along b": 27}, "electron_density_of_states_mass_mₑ": 10, "effective_density_of_conduction_states_at_300_K_per_cm3": 8.2e+20, "conduction_bottom_at": "zone-boundary point k = (0.5, 0, 0)", "distance_to_the_next_conduction_band_eV": 0.0, "hole_mass_mₑ": 0.89, "hole_masses_by_direction_mₑ": {"along a": 0.3, "normal to the ab plane": "over 50", "along b": "over 50"}, "hole_density_of_states_mass_mₑ": 4.2, "effective_density_of_valence_states_at_300_K_per_cm3": 2.2e+20, "valence_top_at": "Γ", "distance_to_the_next_valence_band_eV": 0.0}, "ground_state": {"method": "r²SCAN+rVV10", "program": "dft", "energy_above_hull_meV_per_atom": 305, "magnetic_order": "none"}, "notes_on_the_results": {"notes": ["Two bands meet at the conduction bottom, to within 5 meV.", "Holes, whose edge lies at Γ: 0.30 mₑ along a, 150 normal to the ab plane and 150 along b, with a harmonic mean of 0.89. Their density-of-states mass, with all bands and valleys, is 4.24 mₑ. At the edge's own wavevector, the next band lies 0.02 eV lower. Among the states within 0.1 eV of the edge, that vertical distance falls to zero.", "With spin–orbit coupling the valence top is at the zone-boundary point k = (0, 0.5, 0.5), so the holes' masses may differ from these.", "The remaining notes are on the crystal's structure and ground state.", "Its cell's c ends 7% shorter than in the measured structure from which it began. The calculation leaves out thermal and zero-point expansion."], "on_the_method": {"known_error": "We have no test on bands as narrow as its electrons', whose masses depend strongly on the functional, and whose real carriers often hop as small polarons, while in our tests the holes' masses of nine semiconductors were 13% off HSE06's."}}, "run_times": {"this_property": ["r²SCAN+rVV10 single point with band energies, 6 runs (50 atoms, 12 k-points): from 10 s (bands at 2 k-points) to 75 s (bands at 320 k-points) on 16 vCPUs (AMD EPYC), summing to 4.7 min.", "BoltzTraP2, band interpolation and Boltzmann transport (50 atoms, 6 bands, 423 irreducible k-points): 4 s on 4 vCPUs (AMD EPYC).", "Together these used 75 vCPU-minutes."]}}